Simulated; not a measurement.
{"formula": "Ho2NiB4O10", "space_group": "P2_1/c", "property": "relaxed structure and formation energy", "method": {"name": "r²SCAN+U (U = 2.4 eV on Ni)", "program": "our DFT code", "known_error": "On oxides and halides with a U in our tests, it missed measured formation enthalpies by 0.03 eV per atom and volumes by 1% on average. Its competing phases and elements may have used any of our builds. Put on one zero, their energies agreed within 0.13 meV per atom in nine of ten, but about one magnetic run in fifty ended in another state."}, "notes": ["A learned potential took the relaxation's first steps, and DFT finished it. No distortion of lower symmetry was looked for, except any that an order of spins or orbitals brings, so the crystal may be unstable against one.", "The hull is built from a list of measured and predicted phases of these elements, in the same method. Most of those were relaxed by a learned potential and then loosely by DFT, which in a few left the potential's cell as it was.", "The energies of the metals with a U, and of O₂, F₂ and Cl₂, each have a shift that is fitted to measured formation enthalpies.", "A label such as B1 counts that element's sites, in the structure's order.", "Our list of phases has no other structure of this formula, so none was compared.", "Ho is calculated as trivalent, with its 4f electrons held in the core, so their moment and levels are left out. Its PAW file is pslibrary's, regenerated with an added f projector that was set by agreement with VASP.", "Holding 4f in the core leaves false steps in formation energy from one lanthanide to the next. In our tests against measurement, and relative to La₂O₃, the sesquioxides in plain r²SCAN are bound too weakly by 0.4 eV for each Pr, 0.25 for Nd and 0.1 for Sm, and too strongly by up to 0.1 for Tb to Er and 0.2 for Tm. Gd's and Lu's, with 4f in the valence, are 0.15 and 0.2 too weak on that scale. The steps are smaller in alloys. The energy above the hull mostly cancels these steps. A frozen 4f shell overstates the lanthanides' contraction. In our r²SCAN tests against measured cells, insulators' volumes were typically 2% too large with Pr or Nd and 1 to 2% too small with Dy to Tm, against 0.5% too large with Y, La or Lu.", "In our tests on oxides of divalent Mn or Ni, the gap in r²SCAN with a U was mostly too narrow, by up to 1.8 eV.", "r²SCAN+U can choose the wrong magnetic order, or give one to a crystal that really has none."], "caution": "Some of these results are doubtful; see the notes after them.", "values": {"formation_energy_eV_per_atom": -3.021, "energy_above_hull_meV_per_atom": 0, "band_gap_eV": 3.94, "gap_is_direct": false, "least_direct_gap_eV": 4.35, "density_g_per_cm3": 6.49, "volume_Å3_per_atom": 8.9, "magnetic_order_without_4f_moments": "ferromagnetic", "kind_of_order_is_decided_in_this_method": false, "net_moment_without_4f_moments_μB_per_formula_unit": 2.0, "dimensions_of_bonding": 3, "is_polar": false, "nearest_neighbours_Å": {"B–O": 1.41, "Ni–O": 2.0, "Ho–O": 2.21}, "neighbours": {"Ho": "8 O at 2.21 to 2.49 Å [distorted HoO₈ square antiprism]", "Ni": "6 O (2 at 2.00, 2 at 2.06 and 2 at 2.13 Å) [NiO₆ octahedron, angles 69 to 111°]", "B1 and B2": "4 O at 1.41 to 1.52 Å", "O1": "1 B at 1.41 Å, 1 Ni at 2.00 Å (B–O–Ni 119°) and 2 Ho at 2.32 and 2.40 Å", "O2": "1 B at 1.41 Å and 2 Ho at 2.21 and 2.22 Å", "O3 and O5": "2 B at 1.51 to 1.52 Å (120 to 126° apart), 1 Ni at 2.06 to 2.13 Å and 1 Ho at 2.34 to 2.37 Å", "O4": "2 B at 1.50 and 1.51 Å (119° apart) and 2 Ho at 2.49 Å"}, "shortest_distances_of_other_pairs_Å": {"Ho–Ni": 3.21, "Ho–Ho": 3.42}, "lowest_mixture_of_other_formulas": [{"formula": "HoBO3", "space_group": "Cmcm", "share_of_atoms": 0.392, "formation_energy_eV_per_atom": -3.502, "structure_is_from": "the Materials Project"}, {"formula": "HoB3O6", "space_group": "Pnma", "share_of_atoms": 0.392, "formation_energy_eV_per_atom": -3.099, "structure_is_from": "the Materials Project"}, {"formula": "Ni3(BO3)2", "space_group": "Pnnm", "share_of_atoms": 0.216, "formation_energy_eV_per_atom": -1.901, "structure_is_from": "the Materials Project"}], "energy_above_that_mixture_meV_per_atom": -23}, "measured": ["Measured at an unlisted temperature: a = 4.510 Å, b = 7.248 Å, c = 9.388 Å and β = 91.39° (Zeitschrift für Naturforschung B 51, 677, 1996; COD 7209504). The relaxed volume is 1.3% smaller. In the measured cell, the relaxed fractional coordinates put every atom within 0.03 Å of its measured place.", "Measured: volume 9.02 Å³/atom (diffraction)."], "structure": {"cell": {"a": 4.499, "b": 7.205, "c": 9.343, "beta": 91.28}, "sites": [["Ho", "4e", 0.0039, 0.1014, 0.6654], ["Ni", "2a", 0, 0, 0], ["B", "4e", 0.4633, 0.0961, 0.161], ["B", "4e", 0.472, 0.7349, 0.0849], ["O", "4e", 0.2231, 0.5965, 0.3334], ["O", "4e", 0.2502, 0.6079, 0.0392], ["O", "4e", 0.3217, 0.5925, 0.6427], ["O", "4e", 0.3259, 0.1702, 0.295], ["O", "4e", 0.3319, 0.2068, 0.0373]], "relaxed_in": "r²SCAN+U (U = 2.4 eV on Ni)", "before_relaxation": {"source": "a measured one from the Crystallography Open Database", "space_group": "P2_1/c", "cell": {"a": 4.51, "b": 7.248, "c": 9.388, "beta": 91.39}, "sites": [["Ho", "4e", 0.0039, 0.1012, 0.6657], ["Ni", "2a", 0, 0, 0], ["B", "4e", 0.4612, 0.095, 0.1619], ["B", "4e", 0.472, 0.735, 0.0845], ["O", "4e", 0.2218, 0.5946, 0.3354], ["O", "4e", 0.2523, 0.6066, 0.0394], ["O", "4e", 0.3211, 0.595, 0.6427], ["O", "4e", 0.3284, 0.1696, 0.2942], ["O", "4e", 0.3302, 0.2075, 0.0374]]}}, "notes_on_the_results": {"notes": ["Through its 8 O, Ho shares edges with 3 Ho, 2 Ni and 2 B, and corners with 8 B. Through its 6 O, Ni shares edges with 4 Ho and 2 B, and corners with 6 B. Through its 4 O, B1 shares edges with 2 Ho and 1 Ni, and corners with 2 Ho, 1 Ni and 3 B (B–O–B 119 to 126°). Through its 4 O, B2 shares corners with 6 Ho, 2 Ni and 3 B (B–O–B 119 to 126°).", "The formation energy is relative to hcp Ho (taken without spin, though weak 5d moments would lower that metal by about 20 meV per atom in r²SCAN with 4f frozen), Ni's fitted energy, α-rhombohedral B and O₂'s fitted energy.", "The relaxed crystal is itself among the listed phases, one from the Materials Project, and the Materials Project or the COD lists a sample in its space group.", "The magnetic order is undecided, since the lowest states are too close to rank with confidence.", "The gap depends on the order: in r²SCAN+U and on the same k-points, another state, with opposed spins and no net moment, has a gap that is 0.09 eV wider.", "Occupations of the d shells' natural orbitals, out of 1 for each spin, with U = 2.4 eV on Ni: Ni, majority 1.00 × 4, 0.99 and minority 1.00, 0.99 × 2, 0.17, 0.14.", "The band gap runs from the top of the valence bands at the zone-boundary point k = (0.5, 0, 0) in the majority spin to the bottom of the conduction bands at Γ in the other. The least direct gap within one spin lies at a point near k = (0.29, 0, 0.28). Here k is in the reciprocal axes of the conventional cell."]}, "run_times": {"relaxation_and_ground_state": ["The learned potential PET-OMat, first guess at the structure, which DFT may not use (34 atoms): 13 s on 4 vCPUs (AMD EPYC).", "Our DFT code, r²SCAN+U single point, 4 runs (34 atoms): from 18 s (36 k-points, spin-polarised) to 2.2 min (120 k-points, spin-polarised) on 4 vCPUs, summing to 4.2 min.", "Our DFT code, r²SCAN+U single point, 9 runs (spin-polarised, light settings): from 8 s (34 atoms, 36 k-points) to 32 s (68 atoms, 18 k-points) on 16 vCPUs (AMD EPYC), summing to 3.2 min.", "Our DFT code, r²SCAN+U relaxation (34 atoms, 36 k-points, spin-polarised, 6 steps): 75 s on 4 vCPUs (Intel Xeon Platinum 8488C).", "Our DFT code, r²SCAN+U single point with band energies, 2 runs (34 atoms, 120 k-points, spin-polarised): 4 s (bands at 10 k-points) and 4 s (bands at 90 k-points) on one H100 GPU.", "Our DFT code, r²SCAN+U single point with band energies (34 atoms, 120 k-points, bands at 30 k-points, spin-polarised): 65 s on 16 vCPUs (Intel Xeon).", "Together these used 91 vCPU-minutes and 8 s of an H100."]}}